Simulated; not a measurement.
{"formula": "La2Pt4AgAl3", "space_group": "P-4m2", "property": "relaxed structure and formation energy", "method": {"name": "r²SCAN", "program": "our DFT code", "known_error": "On alloys and other crystals with few anions or none in our tests, it missed measured formation enthalpies by 0.05 eV per atom and volumes by 1.5% on average. Its competing phases and elements may have used any of our builds. Put on one zero, their energies agreed within 0.13 meV per atom in nine of ten, but about one magnetic run in fifty ended in another state."}, "notes": ["A learned potential took the relaxation's first steps, and DFT finished it. No distortion of lower symmetry was looked for, except any that an order of spins or orbitals brings, so the crystal may be unstable against one.", "The values with spin–orbit coupling rest on a further run, with no atom moved. All the others leave it out. In our tests on six compounds, our DFT code and VASP differed by 0.01 eV per atom on average in the coupling's effect on the formation energy.", "The hull is built from a list of measured and predicted phases of these elements, in the same method. Most of those were relaxed by a learned potential and then loosely by DFT, which in a few left the potential's cell as it was.", "In our tests the cohesive energies of 22 transition metals missed by 0.4 eV per atom on average, and a compound carries its elements' errors in proportion.", "The states at the Fermi level are averaged over about 0.1 eV.", "A label such as Pt1 counts that element's sites, in the structure's order.", "The formation energy is relative to double hcp La, fcc Pt, fcc Ag and fcc Al.", "Our list of phases has no other structure of this formula, so none was compared."], "values": {"formation_energy_eV_per_atom": -1.036, "energy_above_hull_meV_per_atom": 60, "cohesive_energy_eV_per_atom": 5.46, "band_gap_eV": 0.0, "states_at_fermi_level_per_eV_per_atom": 0.54, "unenhanced_sommerfeld_coefficient_mJ_per_K2_per_mol_of_atoms": 1.26, "density_g_per_cm3": 10.46, "volume_Å3_per_atom": 19.8, "magnetic_order": "none", "formation_energy_with_spin_orbit_eV_per_atom": -1.017, "band_gap_with_spin_orbit_eV": 0.0, "states_at_fermi_level_with_spin_orbit_per_eV_per_atom": 0.55, "dimensions_of_bonding": 3, "is_polar": false, "nearest_neighbours_Å": {"Pt–Al": 2.49, "Pt–Ag": 2.72, "La–Pt": 3.17}, "neighbours": {"La": "8 Pt (4 at 3.17 and 4 at 3.50 Å), 6 Al (4 at 3.33 and 2 at 3.46 Å) and 2 Ag at 3.46 Å", "Pt1 and Pt2": "4 Al at 2.50 Å, 4 Pt at 2.99 Å and 4 La at 3.50 Å [distorted cuboctahedron]", "Pt3": "3 Al (1 at 2.49 and 2 at 2.72 Å), 2 Ag at 2.72 Å and 4 La at 3.17 Å", "Ag": "4 Pt at 2.72 Å, 4 Al at 2.99 Å and 4 La at 3.46 Å [distorted cuboctahedron]", "Al1": "4 Pt at 2.72 Å, 4 Ag at 2.99 Å and 4 La at 3.46 Å [cuboctahedron]", "Al2": "5 Pt (1 at 2.49 and 4 at 2.50 Å) and 4 La at 3.33 Å"}, "lowest_mixture_of_other_formulas": [{"formula": "LaPt2Al2", "space_group": "I4/mmm", "share_of_atoms": 0.5, "formation_energy_eV_per_atom": -1.206, "structure_is_from": "Alexandria"}, {"formula": "LaPt2Al", "space_group": "Pnma", "share_of_atoms": 0.4, "formation_energy_eV_per_atom": -1.23, "structure_is_from": "OQMD"}, {"formula": "Ag", "share_of_atoms": 0.1}], "energy_above_that_mixture_meV_per_atom": 60}, "structure": {"cell": {"a": 4.229, "c": 11.072}, "sites": [["La", "2g", 0, 0.5, 0.2522], ["Pt", "1a", 0, 0, 0], ["Pt", "1b", 0.5, 0.5, 0], ["Pt", "2g", 0, 0.5, 0.654], ["Ag", "1c", 0.5, 0.5, 0.5], ["Al", "1d", 0, 0, 0.5], ["Al", "2g", 0, 0.5, 0.8793]], "relaxed_in": "r²SCAN", "before_relaxation": {"source": "a calculated one from the Alexandria database", "space_group": "P-4m2", "cell": {"a": 4.326, "c": 10.784}, "sites": [["La", "2g", 0, 0.5, 0.2485], ["Pt", "1a", 0, 0, 0], ["Pt", "1b", 0.5, 0.5, 0], ["Pt", "2g", 0, 0.5, 0.6527], ["Ag", "1c", 0.5, 0.5, 0.5], ["Al", "1d", 0, 0, 0.5], ["Al", "2g", 0, 0.5, 0.882]]}}, "notes_on_the_results": {"notes": ["No lower state came from starting with parallel or opposed spins. The first, coarse run had moments, which died in the relaxation."]}, "run_times": {"relaxation_and_ground_state": ["The learned potential PET-MAD, first guess at the structure, which DFT may not use (10 atoms): 15 s on 4 vCPUs (AMD EPYC).", "Our DFT code, r²SCAN single point, 9 runs (10 atoms): from 11 s (192 k-points, light settings) to 26 s (192 k-points, spin-polarised, light settings) on 4 vCPUs, summing to 3.0 min.", "Our DFT code, r²SCAN single point, 3 runs (20 atoms, spin-polarised, light settings): from 21 s (98 k-points) to 28 s (128 k-points) on 16 vCPUs (AMD EPYC), summing to 70 s.", "Our DFT code, r²SCAN relaxation, 3 runs (10 atoms): from 18 s (432 k-points, 5 steps) to 40 s (196 k-points, spin-polarised, 9 steps) on 16 vCPUs (AMD EPYC), summing to 92 s.", "Our DFT code, r²SCAN single point with band energies (10 atoms, 256 k-points, bands at 121 k-points): 15 s on 16 vCPUs (AMD EPYC).", "Our DFT code, r²SCAN single point with density of states (10 atoms, 147 k-points, 1,176-point k-mesh for the density of states): 10 s on 16 vCPUs (AMD EPYC).", "Our DFT code, r²SCAN+SOC single point with density of states (10 atoms, 147 k-points, 1,176-point k-mesh for the density of states): 46 s on 16 vCPUs (AMD EPYC).", "Together these used 75 vCPU-minutes."]}}